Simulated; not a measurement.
{"material": "P6₃/mmc Ti(0001) on Pnma Ru₄Si₃(001)", "family": "joints between two conductors", "design": {"substrate": "Ru4Si3", "film": "Ti", "fit": 1}, "method": "One abrupt interface between two stoichiometric slabs in vacuum, at 0 K, with the film strained to the substrate. Indices are on the axes of each space group's standard setting. Each crystal was relaxed beforehand in r²SCAN+rVV10 in VASP. The learned potential PET-MAD ranked its faces and endings, and with D3 chose the arrangement, and but for magnetic metals and some other magnets set the film's thinning and inner displacements and each slab's far face, which DFT holds as they are. r²SCAN+rVV10 in our DFT code (PAW, 480 eV, dipole correction) relaxed up to 6 Å on each side of the interface, and the same atoms of each slab alone, for up to three pairs of endings. The values are those of the pair with the highest work of separation less the cost of its two cuts, which is the potential's less what the bare slabs gain in DFT.", "check_against_measurements": {"summary": "The works were compared with published values for 30 pairs. The 6 pairs of solid elements, whose values rest on estimated surface energies, were 0.27 J/m² off (root mean square), but the 24 of a metal on a carbide, nitride or boride, mostly measured as liquid drops and then raised by 28% (the median by which the solid metals' calculated surface energies exceed their liquids' measured surface tensions), were 1.3 J/m² too high on average, and their differences hardly beat predicting none (1.15 against 1.26 J/m²). The work functions of 41 faces, nearly all of elements, were 0.31 eV off, and 0.11 eV too low on average. Works between other compounds, and the distance, are unchecked. About a fifth of the library was added after this comparison: most of its magnets, ordered alloys and semimetals, every crystal of over 24 atoms, and those with Pr, Nd or a noble gas.", "properties": {"work of separation": {"bar": "missed, with an error in a change of 1.18 J/m², against a bar of 0.45 and 1.44 for predicting no change", "least_change_taken_as_resolved": "1.45 J/m²"}, "contact potential": {"bar": "missed, with an error in a change of 0.41 eV, against a bar of 0.30 and 0.82 for predicting no change", "least_change_taken_as_resolved": "0.45 eV"}}}, "warnings": ["Only those faces of Ru₄Si₃ that have small cells were tried, so it may have one of lower energy.", "Nothing tests how far the two crystals would react in time, or whether this interface could be grown. Other faces, endings or oxygen contents can give very different values."], "substrate": {"formula": "Ru4Si3", "space_group": "Pnma", "lattice_lengths_A": [5.172, 4.007, 17.111], "face": "(001)", "cells_in_the_ending": 1, "outer_planes_before_relaxing": "RuSi, Ru at 1.0 Å, Si at 1.5 Å, Ru at 2.3 Å", "on_the_relaxed_bare_face": "each element's outermost atom lies at a depth of 0.0 Å for Si and 0.1 Å for Ru", "bare_work_function_eV": 4.58}, "film": {"formula": "Ti", "space_group": "P6_3/mmc", "lattice_lengths_A": [2.93, 2.93, 4.638], "face": "(0001)", "cells_in_the_ending": 1, "outer_planes_before_relaxing": "Ti, Ti at 2.3 Å", "note": "The lattice lengths are the unstrained crystal's, and the bare levels the strained film's.", "bare_work_function_eV": 4.57}, "fit": "8 cells of Ti(0001) on 3 of Ru₄Si₃(001), with [1-100] along [100], in 62.2 Å² and 124 atoms; the film is strained by +2.6% and +1.9% in the plane and −1.4% along its normal", "values": {"work_of_separation_J_per_m2": 5.08, "shortest_distance_across_A": 2.42, "contact_potential_eV": -0.01}, "standard_errors": {"work_of_separation_J_per_m2": 0.08, "contact_potential_eV": 0.03, "shortest_distance_across_A": 0.01}, "definitions": {"work_of_separation_J_per_m2": "The energy to part the interface into two relaxed slabs, with the film still strained.", "shortest_distance_across_A": "The shortest distance between an atom of the substrate and one of the film.", "contact_potential_eV": "The film's work function less the substrate's, on the bare faces that join.", "standard_errors": "Rough allowances for tied endings, a field in a slab, charge in r²SCAN's bands or a semimetal's gap on the k-mesh. They aren't statistical, and leave out the method's own error."}, "search": ["the learned potential PET-MAD, with D3's dispersion, relaxed 48 placings of 3 pairs of endings, and has a work of separation of 5.56 J/m² for this one", "Ru₄Si₃ ends, before relaxing and in one cell of its face, in RuSi, Ru at 1.0 Å, Si at 1.5 Å, Ru at 2.3 Å", "Ti ends, before relaxing and in one cell of its face, in Ti, Ti at 2.3 Å"], "other_endings": ["in the same DFT with Ru₄Si₃ ending in RuSi, RuSi at 1.1 Å, RuSi at 2.4 Å, which ranks 0.14 J/m² behind: contact potential −0.07 eV and work of separation 4.92 J/m², with a bare work function of 4.64 eV for Ru₄Si₃ and Ti–Ru nearest across (its joined cell's furthest atom, of Ti, moved 0.42 Å)", "in the same DFT with Ru₄Si₃ ending in RuSi, RuSi at 1.3 Å, RuSi at 2.4 Å, which ranks 0.32 J/m² behind: contact potential −0.06 eV and work of separation 4.77 J/m², with a bare work function of 4.63 eV for Ru₄Si₃ and Ti–Ru nearest across (its joined cell's furthest atom, of Ti, moved 0.41 Å)", "another pair of endings ties with the first, in this ranking or in the potential's alone, so its values could have come first"], "bonding": "shortest distance across 2.42 Å (Ti–Ru, the film's atom first); contacts within 1.17 times their covalent radii and 0.7 Å of both atoms' shortest: Ti–Ru 24.1 per nm² at 2.42–3.16 Å, Ti–Si 20.9 per nm² at 2.47–3.13 Å", "structure": {"cell_A": [[0.0, 5.172, 0.0], [-12.021, 0.0, 0.0], [0.0, 0.0, 40.32]], "symbols": "Si Ru Ru Si Si Ru Ru Si Ru Ru Si Ru Ru Si Si Ru Ru Si Si Ru Ru Si Ru Ru Si Ru Ru Si Si Ru Ru Si Si Ru Ru Si Ru Ru Si Ru Ru Si Si Ru Ru Si Si Ru Ru Si Ru Ru Si Ru Ru Si Si Ru Ru Si Si Ru Ru Si Ru Ru Si Ru Ru Si Si Ru Ru Si Si Ru Ru Si Ru Ru Si Ru Ru Si Ti Ti Ti Ti Ti Ti Ti Ti Ti Ti Ti Ti Ti Ti Ti Ti Ti Ti Ti Ti Ti Ti Ti Ti Ti Ti Ti Ti Ti Ti Ti Ti Ti Ti Ti Ti Ti Ti Ti Ti", "substrate_atoms": 84, "positions_from_the_learned_potential_A": [[-7.01, 4.39, 6.93], [-7.01, 1.69, 6.96], [-5.01, 3.53, 8.0], [-5.01, 0.82, 7.92], [-7.01, 2.56, 9.16], [-7.01, 5.17, 9.28], [-5.01, 1.77, 10.22], [-5.01, 4.48, 10.53], [-7.01, 3.39, 11.42], [-7.01, 0.8, 11.89], [-5.01, 1.94, 12.68], [-5.01, 4.35, 13.12], [-7.01, 2.54, 14.1], [-7.01, 5.15, 14.16], [-5.01, 3.37, 15.35], [-5.01, 0.9, 15.42], [-7.01, 4.28, 16.44], [-7.01, 1.8, 16.5], [-4.99, 0.02, 17.67], [-5.0, 2.62, 17.73], [-6.99, 0.82, 18.71], [-7.0, 3.27, 19.05], [-4.98, 4.37, 19.93], [-4.97, 1.8, 20.4], [-7.02, 0.62, 21.13], [-7.06, 3.4, 21.55], [-5.13, 0.02, 22.56], [-5.13, 2.57, 22.6], [-3.0, 4.39, 6.93], [-3.01, 1.69, 6.96], [-1.0, 3.53, 8.0], [-1.0, 0.82, 7.92], [-3.01, 2.56, 9.16], [-3.01, 5.17, 9.28], [-1.0, 1.77, 10.22], [-1.0, 4.48, 10.53], [-3.0, 3.39, 11.42], [-3.01, 0.8, 11.89], [-1.0, 1.94, 12.68], [-1.0, 4.35, 13.12], [-3.01, 2.54, 14.1], [-3.01, 5.15, 14.16], [-1.0, 3.37, 15.35], [-1.0, 0.9, 15.42], [-3.01, 4.28, 16.44], [-3.01, 1.8, 16.5], [-1.01, 5.17, 17.69], [-1.01, 2.64, 17.74], [-2.99, 0.82, 18.73], [-2.99, 3.18, 19.28], [-1.03, 4.39, 19.99], [-1.03, 1.81, 20.42], [-3.01, 0.56, 21.18], [-3.05, 3.43, 21.89], [-0.9, 0.11, 22.65], [-0.94, 2.74, 22.53], [-11.02, 4.39, 6.93], [-11.02, 1.69, 6.96], [-9.02, 3.53, 8.0], [-9.02, 0.82, 7.92], [-11.02, 2.56, 9.16], [-11.02, 5.17, 9.28], [-9.02, 1.77, 10.22], [-9.01, 4.48, 10.53], [-11.02, 3.39, 11.42], [-11.02, 0.8, 11.89], [-9.02, 1.94, 12.68], [-9.02, 4.35, 13.12], [-11.02, 2.54, 14.1], [-11.02, 5.15, 14.16], [-9.02, 3.37, 15.35], [-9.02, 0.9, 15.42], [-11.02, 4.28, 16.44], [-11.02, 1.8, 16.5], [-9.03, 0.07, 17.67], [-9.02, 2.61, 17.72], [-11.05, 0.82, 18.74], [-11.04, 3.24, 19.13], [-9.02, 4.38, 19.87], [-9.02, 1.78, 20.4], [-10.98, 0.66, 21.23], [-10.94, 3.43, 21.62], [-8.93, 0.01, 22.6], [-9.02, 2.52, 22.66], [-4.28, 3.78, 33.39], [-2.77, 2.93, 31.25], [-4.27, 3.77, 28.92], [-2.9, 2.84, 26.71], [-4.23, 3.86, 24.57], [-7.29, 3.78, 33.39], [-5.77, 2.93, 31.25], [-7.28, 3.77, 28.92], [-5.91, 2.97, 26.69], [-7.17, 3.87, 24.08], [-5.78, 1.19, 33.39], [-4.27, 0.34, 31.25], [-5.77, 1.19, 28.92], [-4.09, 0.35, 26.7], [-5.76, 1.2, 24.64], [-10.29, 3.78, 33.39], [-8.78, 2.93, 31.25], [-10.28, 3.77, 28.92], [-8.81, 3.17, 26.58], [-10.57, 4.06, 24.18], [-8.79, 1.19, 33.39], [-7.28, 0.34, 31.25], [-8.78, 1.19, 28.92], [-7.17, 0.25, 26.78], [-8.73, 1.11, 24.8], [-1.28, 3.78, 33.39], [-11.78, 2.93, 31.25], [-1.27, 3.77, 28.92], [-11.62, 2.85, 26.66], [-1.39, 3.78, 24.74], [-11.8, 1.19, 33.39], [-10.28, 0.34, 31.25], [-11.78, 1.19, 28.92], [-10.49, 0.25, 26.7], [-11.44, 1.47, 24.12], [-2.78, 1.19, 33.39], [-1.27, 0.34, 31.25], [-2.77, 1.19, 28.92], [-1.26, 0.61, 26.52], [-2.86, 1.34, 23.86]], "relaxed_positions_A": [[-7.01, 4.39, 6.93], [-7.01, 1.69, 6.96], [-5.01, 3.53, 8.0], [-5.01, 0.82, 7.92], [-7.01, 2.56, 9.16], [-7.01, 5.17, 9.28], [-5.01, 1.77, 10.22], [-5.01, 4.48, 10.53], [-7.01, 3.39, 11.42], [-7.01, 0.8, 11.89], [-5.01, 1.94, 12.68], [-5.01, 4.35, 13.12], [-7.01, 2.54, 14.1], [-7.01, 5.15, 14.16], [-5.01, 3.37, 15.35], [-5.01, 0.9, 15.42], [-7.01, 4.28, 16.44], [-7.01, 1.8, 16.5], [-4.99, 0.02, 17.68], [-5.01, 2.63, 17.73], [-7.0, 0.81, 18.72], [-7.01, 3.26, 19.1], [-4.96, 4.38, 19.94], [-4.99, 1.81, 20.42], [-7.0, 0.66, 21.2], [-7.05, 3.46, 21.57], [-5.07, 0.04, 22.58], [-5.11, 2.63, 22.62], [-3.0, 4.39, 6.93], [-3.01, 1.69, 6.96], [-1.0, 3.53, 8.0], [-1.0, 0.82, 7.92], [-3.01, 2.56, 9.16], [-3.01, 5.17, 9.28], [-1.0, 1.77, 10.22], [-1.0, 4.48, 10.53], [-3.0, 3.39, 11.42], [-3.01, 0.8, 11.89], [-1.0, 1.94, 12.68], [-1.0, 4.35, 13.12], [-3.01, 2.54, 14.1], [-3.01, 5.15, 14.16], [-1.0, 3.37, 15.35], [-1.0, 0.9, 15.42], [-3.01, 4.28, 16.44], [-3.01, 1.8, 16.5], [-1.01, 5.17, 17.7], [-1.0, 2.64, 17.74], [-2.99, 0.83, 18.73], [-2.99, 3.17, 19.31], [-1.02, 4.38, 20.0], [-1.02, 1.8, 20.44], [-3.01, 0.58, 21.21], [-3.04, 3.42, 21.86], [-0.93, 0.08, 22.67], [-0.97, 2.7, 22.59], [-11.02, 4.39, 6.93], [-11.02, 1.69, 6.96], [-9.02, 3.53, 8.0], [-9.02, 0.82, 7.92], [-11.02, 2.56, 9.16], [-11.02, 5.17, 9.28], [-9.02, 1.77, 10.22], [-9.01, 4.48, 10.53], [-11.02, 3.39, 11.42], [-11.02, 0.8, 11.89], [-9.02, 1.94, 12.68], [-9.02, 4.35, 13.12], [-11.02, 2.54, 14.1], [-11.02, 5.15, 14.16], [-9.02, 3.37, 15.35], [-9.02, 0.9, 15.42], [-11.02, 4.28, 16.44], [-11.02, 1.8, 16.5], [-9.03, 0.04, 17.69], [-9.02, 2.62, 17.74], [-11.04, 0.82, 18.74], [-11.04, 3.22, 19.19], [-9.05, 4.37, 19.92], [-9.01, 1.78, 20.46], [-11.01, 0.63, 21.24], [-10.97, 3.41, 21.7], [-8.96, 0.01, 22.65], [-8.98, 2.54, 22.69], [-4.27, 3.78, 33.45], [-2.76, 2.93, 31.31], [-4.26, 3.77, 28.99], [-2.83, 2.84, 26.76], [-4.2, 3.9, 24.63], [-7.28, 3.78, 33.45], [-5.77, 2.93, 31.31], [-7.27, 3.77, 28.99], [-5.86, 2.91, 26.75], [-7.16, 3.87, 24.13], [-5.78, 1.19, 33.45], [-4.26, 0.34, 31.31], [-5.77, 1.19, 28.99], [-4.14, 0.39, 26.74], [-5.81, 1.18, 24.6], [-10.28, 3.78, 33.45], [-8.77, 2.93, 31.31], [-10.27, 3.77, 28.99], [-8.77, 3.07, 26.71], [-10.54, 3.99, 24.27], [-8.78, 1.19, 33.45], [-7.27, 0.34, 31.31], [-8.77, 1.19, 28.99], [-7.15, 0.21, 26.8], [-8.76, 1.05, 24.82], [-1.27, 3.78, 33.45], [-11.78, 2.93, 31.31], [-1.26, 3.77, 28.99], [-11.62, 2.82, 26.74], [-1.3, 3.8, 24.77], [-11.79, 1.19, 33.45], [-10.27, 0.34, 31.31], [-11.78, 1.19, 28.99], [-10.45, 0.21, 26.76], [-11.48, 1.38, 24.18], [-2.77, 1.19, 33.45], [-1.26, 0.34, 31.31], [-2.76, 1.19, 28.99], [-1.26, 0.53, 26.65], [-2.87, 1.39, 23.97]], "largest_force_eV_per_A": 0.066}, "run_times": ["structure search with the learned potential PET-MAD and D3 (124 atoms): 248 s on 16 vCPUs (AMD EPYC).", "r²SCAN+rVV10 relaxation of a slab in our DFT code, 7 runs (40 to 124 atoms): 91 to 960 s each on 16 vCPUs (AMD EPYC, Intel Xeon).", "r²SCAN+rVV10 single point of a slab in our DFT code, 7 runs (40 to 124 atoms): 63 to 653 s each on 16 vCPUs (AMD EPYC, Intel Xeon)."]}